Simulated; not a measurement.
{"formula": "Mg3PtGa", "space_group": "P2_1/c", "property": "relaxed structure and formation energy", "method": {"name": "r²SCAN", "program": "our DFT code", "known_error": "On alloys and other crystals with few anions or none in our tests, it missed measured formation enthalpies by 0.05 eV per atom and volumes by 1.5% on average. Its competing phases and elements may have used any of our builds. Put on one zero, their energies agreed within 0.13 meV per atom in nine of ten, but about one magnetic run in fifty ended in another state."}, "notes": ["A learned potential took the relaxation's first steps, and DFT finished it. No distortion of lower symmetry was looked for, except any that an order of spins or orbitals brings, so the crystal may be unstable against one.", "The values with spin–orbit coupling rest on a further run, with no atom moved. All the others leave it out. In our tests on six compounds, our DFT code and VASP differed by 0.01 eV per atom on average in the coupling's effect on the formation energy.", "The hull is built from a list of measured and predicted phases of these elements, in the same method. Most of those were relaxed by a learned potential and then loosely by DFT, which in a few left the potential's cell as it was.", "In our tests the cohesive energies of 22 transition metals missed by 0.4 eV per atom on average, and a compound carries its elements' errors in proportion.", "The states at the Fermi level are averaged over about 0.1 eV.", "A label such as Mg1 counts that element's sites, in the structure's order.", "The formation energy is relative to hcp Mg, fcc Pt and α-Ga.", "Our list of phases has no other structure of this formula, so none was compared."], "values": {"formation_energy_eV_per_atom": -0.5, "energy_above_hull_meV_per_atom": 75, "cohesive_energy_eV_per_atom": 3.23, "band_gap_eV": 0.0, "states_at_fermi_level_per_eV_per_atom": 0.32, "unenhanced_sommerfeld_coefficient_mJ_per_K2_per_mol_of_atoms": 0.74, "density_g_per_cm3": 5.96, "volume_Å3_per_atom": 18.83, "magnetic_order": "none", "formation_energy_with_spin_orbit_eV_per_atom": -0.486, "band_gap_with_spin_orbit_eV": 0.0, "states_at_fermi_level_with_spin_orbit_per_eV_per_atom": 0.32, "dimensions_of_bonding": 3, "is_polar": false, "nearest_neighbours_Å": {"Pt–Ga": 2.56, "Mg–Pt": 2.61}, "neighbours": {"Mg1": "3 Pt (1 at 2.61, 1 at 2.66 and 1 at 2.69 Å), 2 Ga at 2.83 and 3.06 Å and 7 Mg at 2.95 to 3.19 Å", "Mg2": "3 Pt (1 at 2.70, 1 at 2.73 and 1 at 2.82 Å), 3 Ga (1 at 2.91, 1 at 3.22 and 1 at 3.41 Å) and 7 Mg at 3.04 to 3.39 Å", "Mg3": "2 Pt at 2.73 and 2.85 Å, 4 Ga at 2.93 to 3.30 Å and 6 Mg at 2.95 to 3.39 Å", "Pt": "1 Ga at 2.56 Å and 8 Mg at 2.61 to 2.85 Å", "Ga": "1 Pt at 2.56 Å, 1 Ga at 2.65 Å and 9 Mg at 2.83 to 3.41 Å"}, "shortest_distances_of_other_pairs_Å": {"Pt–Pt": 3.75}, "lowest_mixture_of_other_formulas": [{"formula": "Mg2PtGa", "space_group": "P6_3/mmc", "share_of_atoms": 0.571, "formation_energy_eV_per_atom": -0.709, "structure_is_from": "OQMD"}, {"formula": "Mg3Pt", "space_group": "P6_3cm", "share_of_atoms": 0.229, "formation_energy_eV_per_atom": -0.62, "structure_is_from": "the Materials Project"}, {"formula": "Mg5Ga2", "space_group": "Ibam", "share_of_atoms": 0.2, "formation_energy_eV_per_atom": -0.142, "structure_is_from": "the Materials Project"}], "energy_above_that_mixture_meV_per_atom": 75}, "structure": {"cell": {"a": 6.799, "b": 6.391, "c": 8.912, "beta": 103.46}, "sites": [["Mg", "4e", 0.1272, 0.1438, 0.4246], ["Mg", "4e", 0.217, 0.5406, 0.6305], ["Mg", "4e", 0.3019, 0.0391, 0.7509], ["Pt", "4e", 0.0708, 0.7465, 0.3591], ["Ga", "4e", 0.4501, 0.6986, 0.9681]], "relaxed_in": "r²SCAN", "before_relaxation": {"source": "a calculated one from the Alexandria database", "space_group": "P2_1/c", "cell": {"a": 6.888, "b": 6.347, "c": 9.046, "beta": 103.69}, "sites": [["Mg", "4e", 0.1254, 0.145, 0.4258], ["Mg", "4e", 0.2195, 0.5436, 0.6339], ["Mg", "4e", 0.3031, 0.0444, 0.7508], ["Pt", "4e", 0.0705, 0.7418, 0.3585], ["Ga", "4e", 0.4511, 0.7039, 0.9691]]}}, "notes_on_the_results": {"notes": ["No moments survive from a start with parallel spins."]}, "run_times": {"relaxation_and_ground_state": ["The learned potential PET-MAD, first guess at the structure, which DFT may not use (20 atoms): 11 s on 4 vCPUs (AMD EPYC).", "Our DFT code, r²SCAN single point (20 atoms, 30 k-points, spin-polarised): 40 s on 4 vCPUs (Intel Xeon).", "Our DFT code, r²SCAN single point, 3 runs (20 atoms): from 9 s (80 k-points, light settings) to 23 s (240 k-points) on 16 vCPUs (Intel Xeon), summing to 50 s.", "Our DFT code, r²SCAN relaxation, 2 runs (20 atoms): 27 s (96 k-points, 5 steps) and 39 s (240 k-points, 4 steps) on 16 vCPUs (Intel Xeon).", "Our DFT code, r²SCAN single point with band energies (20 atoms, 120 k-points, bands at 192 k-points): 37 s on 16 vCPUs (Intel Xeon).", "Our DFT code, r²SCAN single point with density of states (20 atoms, 75 k-points, 600-point k-mesh for the density of states): 31 s on 16 vCPUs (Intel Xeon).", "Our DFT code, r²SCAN+SOC single point with density of states (20 atoms, 75 k-points, 600-point k-mesh for the density of states): 2.0 min on 16 vCPUs (Intel Xeon).", "Together these used 85 vCPU-minutes."]}}